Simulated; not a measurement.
{"formula": "La2GaBi4", "space_group": "P-4m2", "property": "relaxed structure and formation energy", "method": {"name": "r²SCAN+rVV10", "program": "our DFT code"}, "notes": ["A learned potential took the relaxation's first steps, and DFT finished it. No distortion of lower symmetry was looked for, except any that an order of spins or orbitals brings, so the crystal may be unstable against one.", "The hull is built from a list of measured and predicted phases of these elements, in the same method. Most of those were relaxed by a learned potential and then loosely by DFT, which in a few left the potential's cell as it was.", "Without spin–orbit coupling, which lowers free atoms of Tl, Pb, Bi and Po, the cohesive energy is too high.", "The states at the Fermi level are averaged over about 0.1 eV.", "A label such as Bi1 counts that element's sites, in the structure's order.", "The formation energy is relative to double hcp La, α-Ga and rhombohedral Bi.", "Our list of phases has no other structure of this formula, so none was compared."], "values": {"formation_energy_eV_per_atom": -0.74, "energy_above_hull_meV_per_atom": 37, "cohesive_energy_eV_per_atom": 3.84, "band_gap_eV": 0.0, "states_at_fermi_level_per_eV_per_atom": 0.3, "unenhanced_sommerfeld_coefficient_mJ_per_K2_per_mol_of_atoms": 0.7, "density_g_per_cm3": 9.08, "volume_Å3_per_atom": 30.93, "magnetic_order": "none", "formation_energy_with_spin_orbit_eV_per_atom": -0.725, "band_gap_with_spin_orbit_eV": 0.0, "states_at_fermi_level_with_spin_orbit_per_eV_per_atom": 0.33, "dimensions_of_bonding": 3, "is_polar": false, "nearest_neighbours_Å": {"Ga–Bi": 2.82, "Bi–Bi": 3.27, "La–Bi": 3.38}, "neighbours": {"La": "8 Bi (4 at 3.38 and 4 at 3.46 Å) and 2 Ga at 3.40 Å [1 more Bi at 4.10 Å]", "Ga": "4 Bi at 2.82 Å and 4 La at 3.40 Å", "Bi1": "4 Bi at 3.27 Å and 4 La at 3.46 Å", "Bi2": "4 Bi at 3.27 Å and 4 La at 3.46 Å", "Bi3": "2 Ga at 2.82 Å (110° apart) and 4 La at 3.38 Å"}, "lowest_mixture_of_other_formulas": [{"formula": "LaGaBi2", "space_group": "P6/mmm", "share_of_atoms": 0.571, "formation_energy_eV_per_atom": -0.695, "structure_is_from": "the Materials Project"}, {"formula": "LaBi2", "space_group": "C2/m", "share_of_atoms": 0.429, "formation_energy_eV_per_atom": -0.887, "structure_is_from": "our own calculations"}], "energy_above_that_mixture_meV_per_atom": 37}, "structure": {"cell": {"a": 4.624, "c": 10.126}, "sites": [["La", "2g", 0, 0.5, 0.2459], ["Ga", "1a", 0, 0, 0], ["Bi", "1c", 0.5, 0.5, 0.5], ["Bi", "1d", 0, 0, 0.5], ["Bi", "2g", 0, 0.5, 0.8405]], "relaxed_in": "r²SCAN+rVV10", "before_relaxation": {"source": "a calculated one from the Alexandria database", "space_group": "P-4m2", "cell": {"a": 4.705, "c": 9.999}, "sites": [["La", "2g", 0, 0.5, 0.2398], ["Ga", "1a", 0, 0, 0], ["Bi", "1c", 0.5, 0.5, 0.5], ["Bi", "1d", 0, 0, 0.5], ["Bi", "2g", 0, 0.5, 0.8348]]}}, "notes_on_the_results": {"notes": ["The values with spin–orbit coupling rest on a further run, with no atom moved. All the others leave it out. In our tests on six compounds, our DFT code and VASP differed by 0.01 eV per atom on average in the coupling's effect on the formation energy. The coupling's change in the states at the Fermi level is only rough, above all near a band's edge, since its tetrahedra aren't corrected for the bands' curvature.", "No moments survive from a start with parallel spins."], "on_the_method": {"known_error": "On compounds with a large volume per atom in our tests, it missed measured formation enthalpies by 0.06 eV per atom and volumes by 1.7% on average. Its competing phases and elements may have used any of our builds. Put on one zero, their energies agreed within 0.13 meV per atom in nine of ten, but about one magnetic run in fifty ended in another state."}}, "run_times": {"relaxation_and_ground_state": ["The learned potential PET-MAD, first guess at the structure, which DFT may not use (7 atoms): 14 s on 4 vCPUs (AMD EPYC).", "Our DFT code, r²SCAN+rVV10 single point, 4 runs (7 atoms): from 12 s (144 k-points, light settings) to 24 s (432 k-points) on 4 vCPUs (AMD EPYC), summing to 71 s.", "Our DFT code, r²SCAN+rVV10 relaxation (7 atoms, 192 k-points, 5 steps): 12 s on 16 vCPUs (AMD EPYC).", "Our DFT code, r²SCAN+rVV10 single point with band energies (7 atoms, 196 k-points, bands at 121 k-points): 11 s on 16 vCPUs (AMD EPYC).", "Our DFT code, r²SCAN+rVV10 single point with density of states (7 atoms, 147 k-points, 1,176-point k-mesh for the density of states): 10 s on 16 vCPUs (AMD EPYC).", "Our DFT code, r²SCAN+rVV10+SOC single point with density of states (7 atoms, 147 k-points, 1,176-point k-mesh for the density of states): 36 s on 16 vCPUs (AMD EPYC).", "Together these used 24 vCPU-minutes."]}}